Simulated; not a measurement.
{"formula": "K2BaCr2O8", "space_group": "R-3m", "property": "lattice thermal conductivity", "of": {"temperature_K": 300}, "method": {"name": "the phonons' Boltzmann equation with three-phonon, four-phonon and isotope scattering, and wave-like tunnelling between branches, on forces from r²SCAN", "program": "The DFT code, phono3py 4.13 and FourPhonon 1.3, with our own scripts for the force constants", "known_error": "In our tests near 300 K, some in PBEsol, crystals that were too anharmonic for this method or had imaginary modes came out at 0.3 to 4 times the measured value."}, "notes": ["The crystal is taken as perfectly ordered, and any mixing of its elements on one kind of site, as in a solid solution, would usually lower the conductivity, and greatly if their masses differ widely.", "An element's sites are numbered in the order in which the structure lists them.", "Wavevectors q are in the reciprocal axes of the conventional cell.", "The remaining notes are on the crystal's structure and ground state.", "In a chromate or an alkali metal's vanadate, the gap in r²SCAN can be too wide, as four were by 15 to 23% in our tests."], "caution": "Some of these results are doubtful; see the notes after them.", "values": {"conductivity_W_per_m_K": null}, "structure": {"cell": {"a": 5.698, "c": 21.536}, "sites": [["K", "6c", 0, 0, 0.2011], ["Ba", "3a", 0, 0, 0], ["Cr", "6c", 0, 0, 0.4062], ["O", "6c", 0, 0, 0.33], ["O", "18h", 0.157, 0.843, 0.5688]], "relaxed_in": "r²SCAN", "starting_structure": "a calculated one from the Materials Cloud three-dimensional crystals database, as copied in the data set Massive Atomic Diversity"}, "ground_state": {"method": "r²SCAN", "program": "dft", "energy_above_hull_meV_per_atom": 0, "magnetic_order": "none"}, "notes_on_the_results": {"notes": ["The conductivity isn't settled, since the calculation gives its phonons a mean width of 24.9% of their frequencies, counting none as over 100%, which is too wide for the method, whose limit is 8%. That width may be the method's error, since the crystal has stiff bonds, with phonons up to 984 cm⁻¹, and where such bonds swing, as in a molecular ion, this method can overstate four-phonon scattering. Without four-phonon scattering, whose calculated rates are unsure once they are so high, the mean width would be 7.9%. The fitted force constants give no imaginary phonon.", "The solution itself came to 0.56 W/(m K), as a mean over directions. That and the figures below may be far off, and count as no values. In our tests, crystals that were too anharmonic mostly came out at 0.4 to 0.9 times their measured conductivities, but CuI at 4 times. The force constants were fitted to the forces in 88 randomly displaced supercells, with Born charges found by perturbation theory with r²SCAN.", "By direction, the solution came to 0.58 W/(m K) in the plane of a and b, and 0.52 along c.", "The heat capacity is 2.04 MJ/(m³ K). In displacements as large as classical thermal motion's, the cubic forces are 15% of the harmonic ones. The strongest bonds set that figure, which says little of a loosely held atom. Over all the modes, most of which carry little heat, the phonons' widths are on average 24.9% of their frequencies, and would be 7.9% without four-phonon scattering. Four-phonon collisions make 55% of the scattering of those that carry the heat.", "Half of the heat is carried by phonons below 76 cm⁻¹, and nine tenths below 403, in a spectrum that reaches 984 and whose widest gap runs from 432 to 905. Half is carried by free paths of over 0.43 nm, in modes that hold 6.1% of the heat capacity. Half is carried by phonons that are faster than 1.4 km/s, and half by those that live longer than 0.40 ps. These medians follow whichever modes still carry the heat, so more scattering can raise them.", "By frequency, in steps of 50 cm⁻¹ from zero, the shares of the heat are 35, 22, 19, 7, 0, 0, 0, 6 and 8%, with 3% above 450. By branch, counted from the lowest at each wavevector, the first 6 carry 5, 23, 5, 10, 11 and 3%, and the other 33 together 44%.", "These are the 8 modes with the largest shares of the heat on this mesh of 729 wavevectors, each with its number of equivalent wavevectors, its frequency, speed and lifetime, and their joint share: branch 2 at q = (1/9, 0, 0), ×6, 19 cm⁻¹, 2.5 km/s, 5.1 ps, 9.0%; branch 5 at q = (0, 0, 2/3), ×2, 45 cm⁻¹, 4.1 km/s, 4.1 ps, 3.8%; branch 2 at q = (0, 1/9, 1/3), ×6, 22 cm⁻¹, 2.3 km/s, 2.5 ps, 2.9%; branch 2 at q = (1/9, 0, 1/3), ×6, 22 cm⁻¹, 2.3 km/s, 2.1 ps, 2.6%; branch 2 at q = (1/9, 1/9, 1/3), ×12, 34 cm⁻¹, 2.3 km/s, 0.75 ps, 1.4%; branch 2 at q = (0, 0, 1/3), ×2, 13 cm⁻¹, 2.3 km/s, 3.9 ps, 1.3%; branch 1 at q = (0, 0, 1/3), ×2, 13 cm⁻¹, 2.3 km/s, 3.9 ps, 1.3%; branch 1 at q = (1/9, 0, 0), ×6, 15 cm⁻¹, 1.7 km/s, 1.5 ps, 1.1%. The modes nearest Γ also stand for the longer waves that the mesh misses, so their shares, and those of the lowest frequencies, depend on the mesh. The four-phonon rates are sampled at random, so the lifetime and share of a mode that is scattered mostly that way can be far off.", "It would be 55% higher without four-phonon scattering, the same with one isotope of each element, and the same by relaxation times. Tunnelling between modes gives 78% of it, or 0.43 W/(m K), which is left out of the shares of the heat above. In grains of 100 nm, whose walls scatter every phonon, it is 0.55 W/(m K), or 98% as much. That includes 0.43 W/(m K) of tunnelling, which was calculated again with the walls' scattering added to the modes' widths. Of the heat in those grains, tunnelling aside, half is carried below 78 cm⁻¹ and nine tenths below 404, and the lowest three branches carry 31%. With tunnelling, the conductivity within such a grain is 0.57 W/(m K) along a, 0.57 along b and 0.52 along c. Tunnelling isn't calculated again for the mean values without four-phonon scattering and with one isotope of each element, but is held at 0.43 W/(m K).", "By the fitted force constants, the lowest optical mode at Γ is 30 cm⁻¹, moving the atoms mostly perpendicular to c, with 48% of its kinetic energy on Ba and 42% on O (31% on O1 and 11% on O2); and the lowest mode of the waves that double the cell, at q = (0, 0, 3/2), is 20 cm⁻¹, moving the atoms mostly perpendicular to c, with 74% of its kinetic energy on Ba and 26% on O (14% on O1 and 12% on O2). Under 40 cm⁻¹ the fit can be off by tens of cm⁻¹, and can hide a weak instability. A mode can be low because its atoms are heavy, so these shares needn't show which atom is held most loosely.", "At 300 K its phonons are strongly damped. Heat then also shifts their frequencies, which is left out, and can change the value by a third or more. The widths and the four-phonon share may be too high, and the conductivity too low, since the crystal has stiff bonds, with phonons up to 984 cm⁻¹, and where such bonds swing, as in a molecular ion, this method can overstate four-phonon scattering.", "A separate calculation of its harmonic spectrum, by frozen waves, found no imaginary mode at its own wavevectors."]}, "run_times": {"this_property": ["Drawing of randomly displaced supercells: 2 s on 4 vCPUs (AMD EPYC).", "r²SCAN single point, 26 runs: from 17 s (39 atoms, 6 k-points) to 32 s (52 atoms, 6 k-points) on 4 vCPUs (AMD EPYC), summing to 11 min.", "r²SCAN single point, 66 runs: from 9 s (39 atoms, 12 k-points) to 24 s (65 atoms, 12 k-points) on 16 vCPUs (AMD EPYC), summing to 15 min.", "r²SCAN DFPT permittivity and Born charges with their ground state (13 atoms, 4×4×4 k-mesh, further k-points of its own for the field's response): 9 s on 16 vCPUs (AMD EPYC).", "phono3py and FourPhonon, phonon Boltzmann transport with three-phonon scattering and randomly sampled four-phonon processes, after a fit of force constants to given forces (13 atoms, 729 three-phonon q-points): 4.3 min on 16 vCPUs (Intel Xeon).", "Together these used 5.8 vCPU-hours."]}}